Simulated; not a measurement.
{"formula": "Sb16Se21S3", "space_group": "P-1", "property": "Seebeck coefficient against doping and temperature", "of": {"carriers": "electrons"}, "method": {"name": "Boltzmann equation at a constant relaxation time, on r²SCAN's bands with spin–orbit coupling and without rVV10", "program": "The DFT code and BoltzTraP2 26.3.1", "known_error": "In our only tests with gaps over 1 eV in r²SCAN, on three oxides and TiCoSb, whose gaps reach 2.2 eV, it fell short of all 14 measured coefficients, typically by a third."}, "notes": ["BoltzTraP2 interpolated the bands from 342 k-points that symmetry leaves distinct, and misses further points near the edges by about 4 meV.", "Each mass is that of one parabolic band with as many electrons and the same conductivity or Seebeck coefficient. Those are of the electrons alone, and count the undoped crystal's own among them.", "While one sign of carrier conducts, the coefficient depends on how the relaxation time changes with energy, and not on its length. The second set of values has scattering in proportion to the density of states, which in doped crystals missed measurements by more, nearly always falling short, and sometimes had the wrong sign.", "The highest power factor is sought among the dopings of 10¹⁷ to 10²¹ per cm³ that give the coefficient the carriers' own sign, and leave the Fermi level within 0.5 eV of the gap.", "Doping only moves the Fermi level in the static crystal's bands, which is crude at 10²¹ per cm³. Phonon drag and polarons are left out, and whether the crystal can be so doped or so heated isn't calculated.", "The remaining notes are on the crystal's structure and ground state.", "Without spin–orbit coupling, a narrow gap in r²SCAN+rVV10 of a compound of Sb, Te, Hg or Tl can be too wide as well as too narrow."], "caution": "Some of these results are doubtful; see the notes after them.", "structure": {"cell": {"a": 14.046, "b": 14.048, "c": 14.379, "alpha": 108.29, "beta": 108.12, "gamma": 111.15}, "sites": [["Sb", "2i", 0.0374, 0.3669, 0.0291], ["Sb", "2i", 0.1047, 0.6399, 0.361], ["Sb", "2i", 0.1174, 0.1548, 0.1432], ["Sb", "2i", 0.1166, 0.2883, 0.5305], ["Sb", "2i", 0.1318, 0.0984, 0.8561], ["Sb", "2i", 0.1358, 0.9582, 0.4696], ["Sb", "2i", 0.155, 0.6147, 0.6472], ["Sb", "2i", 0.2123, 0.8844, 0.9696], ["Sb", "2i", 0.2896, 0.6173, 0.032], ["Sb", "2i", 0.3429, 0.8817, 0.358], ["Sb", "2i", 0.3628, 0.3984, 0.1414], ["Sb", "2i", 0.3682, 0.5397, 0.5307], ["Sb", "2i", 0.3833, 0.2131, 0.4689], ["Sb", "2i", 0.3842, 0.3445, 0.8531], ["Sb", "2i", 0.4035, 0.8698, 0.6456], ["Sb", "2i", 0.4604, 0.133, 0.97], ["Se", "2i", 0.0305, 0.9, 0.054], ["Se", "2i", 0.053, 0.8621, 0.7908], ["Se", "2i", 0.0972, 0.1549, 0.6286], ["Se", "2i", 0.0987, 0.6536, 0.8735], ["Se", "2i", 0.1016, 0.4743, 0.447], ["Se", "2i", 0.1381, 0.4453, 0.7101], ["Se", "2i", 0.148, 0.7811, 0.5556], ["Se", "2i", 0.1538, 0.0962, 0.3726], ["Se", "2i", 0.1534, 0.6006, 0.1298], ["Se", "2i", 0.1952, 0.3899, 0.2097], ["Se", "2i", 0.2206, 0.3514, 0.9453], ["Se", "2i", 0.3025, 0.1098, 0.7896], ["Se", "2i", 0.3459, 0.8998, 0.871], ["Se", "2i", 0.3509, 0.4056, 0.6268], ["Se", "2i", 0.3623, 0.0532, 0.2909], ["Se", "2i", 0.3904, 0.6977, 0.7104], ["Se", "2i", 0.3989, 0.3458, 0.369], ["Se", "2i", 0.4028, 0.0328, 0.5559], ["Se", "2i", 0.4059, 0.8506, 0.1272], ["Se", "2i", 0.4451, 0.638, 0.2116], ["Se", "2i", 0.4721, 0.6016, 0.9486], ["S", "2i", 0.1203, 0.8086, 0.3025], ["S", "2i", 0.2683, 0.1525, 0.0448], ["S", "2i", 0.3462, 0.7323, 0.4548]], "relaxed_in": "r²SCAN+rVV10", "starting_structure": "an ordered model of a disordered alloy, made by putting other elements into a structure from the Materials Project or the Crystallography Open Database and relaxing it with the learned potential PET-OMat"}, "values": {"net_doping_per_cm3": [1e+18, 1e+19, 1e+20, 1e+21], "seebeck_coefficient_microvolt_per_K": {"300 K": [-505, -310, -132, -18], "600 K": [-587, -389, -197, -35], "900 K": [-599, -432, -236, -57]}, "seebeck_coefficient_with_scattering_by_density_of_states_microvolt_per_K": {"300 K": [-435, -244, -92, 14], "600 K": [-533, -336, -149, 10], "900 K": [-564, -382, -188, -7]}, "seebeck_coefficient_by_axis_microvolt_per_K": {"best conducting": {"300 K": [-511, -316, -136, -9], "600 K": [-589, -391, -197, -20], "900 K": [-608, -428, -231, -38]}, "second": {"300 K": [-487, -292, -120, -55], "600 K": [-577, -380, -191, -82], "900 K": [-551, -440, -250, -104]}, "third": {"300 K": [-466, -272, -112, -43], "600 K": [-586, -390, -211, -96], "900 K": [-605, -470, -282, -136]}}, "conductivity_over_relaxation_time_1e18_per_ohm_m_s": {"300 K": [0.065, 0.64, 5.9, 31], "600 K": [0.053, 0.53, 5.0, 27], "900 K": [0.045, 0.42, 3.9, 23]}, "conductivity_over_relaxation_time_by_axis_1e18_per_ohm_m_s": {"best conducting": {"300 K": [0.15, 1.5, 14, 73], "600 K": [0.13, 1.3, 12, 63], "900 K": [0.11, 1.0, 9.5, 52]}, "second": {"300 K": [0.034, 0.33, 2.8, 14], "600 K": [0.025, 0.24, 2.2, 14], "900 K": [0.022, 0.19, 1.8, 13]}, "third": {"300 K": [0.01, 0.097, 0.7, 5.4], "600 K": [0.0069, 0.068, 0.62, 5.2], "900 K": [0.0066, 0.059, 0.57, 5.1]}}, "undoped_seebeck_coefficient_microvolt_per_K": {"600 K": -542, "900 K": -412}, "undoped_seebeck_coefficient_with_scattering_by_density_of_states_microvolt_per_K": {"600 K": -775, "900 K": -539}, "undoped_seebeck_coefficient_by_axis_microvolt_per_K": {"best conducting": {"600 K": -790, "900 K": -561}, "second": {"600 K": 66, "900 K": -10}, "third": {"600 K": -80, "900 K": -182}}, "undoped_conductivity_over_relaxation_time_1e18_per_ohm_m_s": {"600 K": 0.00026, "900 K": 0.014}, "undoped_conductivity_over_relaxation_time_by_axis_1e18_per_ohm_m_s": {"best conducting": {"600 K": 0.00055, "900 K": 0.03}, "second": {"600 K": 0.00019, "900 K": 0.0097}, "third": {"600 K": 4.7e-05, "900 K": 0.0025}}, "undoped_carriers_of_each_sign_per_cm3": {"600 K": 3700000000000000.0, "900 K": 2.6e+17}, "fermi_level_above_the_conduction_band_bottom_eV": {"300 K": [-0.08, -0.02, 0.06, 0.27], "600 K": [-0.23, -0.11, 0.02, 0.25], "900 K": [-0.4, -0.22, -0.04, 0.23]}, "conductivity_mass_in_electron_masses": {"300 K": [0.43, 0.44, 0.48, 0.92], "600 K": [0.53, 0.53, 0.57, 1.0], "900 K": [0.67, 0.67, 0.71, 1.2]}, "seebeck_mass_in_electron_masses": {"300 K": [1.1, 1.1, 1.1, 0.59], "600 K": [1.0, 1.0, 1.0, 0.59], "900 K": [0.96, 0.96, 0.94, 0.65]}, "highest_power_factor_over_relaxation_time_1e10_W_per_m_K2_s": {"300 K": 11, "600 K": 19, "900 K": 24}, "doping_at_that_power_factor_per_cm3": {"300 K": 8e+19, "600 K": 1e+20, "900 K": 2e+20}, "seebeck_coefficient_at_that_power_factor_microvolt_per_K": {"300 K": -151, "600 K": -175, "900 K": -185}, "gap_of_these_bands_eV": 1.1}, "ground_state": {"method": "r²SCAN+rVV10", "program": "dft", "energy_above_hull_meV_per_atom": 2, "magnetic_order": "none"}, "notes_on_the_results": {"notes": ["The undoped crystal's own electrons and holes change the coefficient by 10 μV/K or more up to 10¹⁸ per cm³ at 900 K, and the second set's often at heavier doping and lower temperature too. Those values hang on the gap, and on giving electrons and holes the same relaxation time. r²SCAN usually makes a gap too narrow.", "The bands have a gap of 1.10 eV, against a gap of 1.19 eV without spin–orbit coupling.", "Within 0.3 eV of their bottom, the conduction bands have minima at a point near k = (−0.28, 0.28, 0.03) (2 valleys), at the zone-boundary point k = (0.5, −0.5, 0) (one valley, 0.08 eV higher), at a point near k = (−0.42, 0.53, 0.08) (2 valleys, 0.20 eV higher) and at a point near k = (0.5, −0.5, 0.19) (2 valleys, 0.22 eV higher). Here k is in the reciprocal axes of the conventional cell. Valleys with a barrier of under 15 meV between them count as one.", "The undoped values hang on the gap, and the coefficient above all on the assumption that electrons and holes have the same relaxation time. At 600 K they hold only for a perfect crystal, since a real one's defects can outnumber so few carriers. At 600 K the coefficient can be tens of μV/K off, since the sums count no state over 18 kT from the Fermi level. At 300 K the gap is too wide for the sums to give them.", "The values without an axis are for grains of all orientations side by side. In so low a symmetry the axes are the conductivity's principal ones, which are found anew at each doping and temperature. It can conduct under 5% as well along the third as it does at best, so the coefficient there is of little use, and a few carriers of the other sign can set it."]}, "run_times": {"this_property": ["r²SCAN single point, 2 runs (80 atoms): 41 s (8 k-points) and 96 s (3×3×3 k-mesh) on 16 vCPUs (AMD EPYC).", "r²SCAN single point with band energies, 2 runs (80 atoms, 8 k-points): 8 s (bands at 45 k-points) and 10 s (bands at 72 k-points) on one H100 GPU.", "r²SCAN single point with band energies (80 atoms, 8 k-points, bands at 59 k-points): 3.8 min on 16 vCPUs (AMD EPYC).", "r²SCAN+SOC single point with band energies, 6 runs (80 atoms, 8 k-points): from 7.5 min (bands at 14 k-points) to 13 min (bands at 32 k-points) on 16 vCPUs, summing to 61 min.", "r²SCAN+SOC single point with band energies, 6 runs (80 atoms, 8 k-points): from 20 s to 21 s (both of those: bands at 32 k-points) on one H100 GPU, summing to 2.0 min.", "BoltzTraP2, band interpolation and Boltzmann transport (80 atoms, 58 bands, 342 irreducible k-points): 5 s on 4 vCPUs (AMD EPYC).", "BoltzTraP2, band interpolation and search for valleys (80 atoms, 58 bands, 342 irreducible k-points): 3 s on 4 vCPUs (Intel Xeon).", "Together these used 18 vCPU-hours and 2.3 min of an H100."]}}